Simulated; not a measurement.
{"formula": "RbAgSe4", "space_group": "P2_12_12_1", "property": "doping limits", "method": {"name": "r²SCAN+rVV10 supercells of the charged native defects, at one k-point, corrected for their size, and set against HSE06's band edges", "program": "VASP 6.6.1, with our DFT code for the band edges and the permittivity, and pydefect 0.10.1 for the correction", "known_error": "Where two crystals' limits differed by 0.75 eV or more, the one with the lower value had reached the higher measured carrier density in 26 of 26 p-type pairs, mostly against three oxides, and 36 of 47 n-type ones, and in wide gaps the limits can be too hopeful by 0.7 eV or more."}, "notes": ["A limit is the Fermi level at which the first of these native defects costs nothing, and says nothing of whether a dopant dissolves or is shallow.", "The remaining notes are on the crystal's structure and ground state.", "r²SCAN+rVV10 puts Cu's and Ag's filled d levels too high, so such a compound's gap is typically 0.6 to 1.1 eV too narrow, and can close."], "values": {"host_band_gap_eV": 1.95, "p_type_limit_above_valence_band_eV": null, "n_type_limit_below_conduction_band_eV": null, "growth_for_these_limits": "the best for each doping"}, "structure": {"cell": {"a": 5.765, "b": 8.852, "c": 13.274}, "sites": [["Rb", "4a", 0.1654, 0.055, 0.3388], ["Ag", "4a", 0.0353, 0.1349, 0.0661], ["Se", "4a", 0.0873, 0.5799, 0.9227], ["Se", "4a", 0.1301, 0.6825, 0.6153], ["Se", "4a", 0.135, 0.3626, 0.8168], ["Se", "4a", 0.1917, 0.8617, 0.1034]], "relaxed_in": "r²SCAN+rVV10", "starting_structure": "a measured one from the Crystallography Open Database"}, "ground_state": {"method": "r²SCAN+rVV10", "program": "our DFT code", "energy_above_hull_meV_per_atom": 0, "magnetic_order": "none"}, "notes_on_the_results": {"notes": ["The limits are from vacancies of Rb, Ag and Se; the vacancy of a whole Se₄ group; interstitial Rb, Ag and Se; the antisites Rb on Ag, Rb on Se, Ag on Rb, Ag on Se, Se on Rb and Se on Ag. Of the sites of Se, only three were calculated. Net charges are in brackets, with any spin. The elements' usual charges are no guide here, so each is taken with its electrons paired at growing charges of both signs, up to one that is too great for it, and beyond 4 only as far as its ions' full charges lead. One that involves only Rb keeps its usual charge, though. Unpaired electrons are tried where one of those states has a level for them. A listed state needn't be the defect's stable one anywhere in the gap, and at a high charge may include carriers that the host traps beside it. A defect that rebuilds its bonds in a way that wasn't calculated may cost less, which would make a limit too hopeful. No group was calculated as an interstitial. The supercell has 48 atoms, and its images lie 10.6 Å apart. There, at one mean-value k-point, away from Γ, VASP relaxed 149 defect structures with PBEsol, and then, with r²SCAN+rVV10, each defect's best at each charge that it held. A relaxation stops, often at its first step in the second functional, once it is predicted to gain under 4 meV more in the first or 8 meV in the second, and that gain is counted. One that runs out of steps may have up to 50 meV left. The size correction (after Kumagai and Oba) uses a static permittivity of 8.6 to 9.8 by axis.", "Aligned by the mean electrostatic potential, HSE06's valence-band top lies 0.32 eV below r²SCAN+rVV10's, and its conduction-band bottom 0.28 eV above r²SCAN+rVV10's, whose gap is 1.35 eV with the supercell's settings. The chemical potentials are bounded by the crystal's competing phases, calculated in our DFT code with r²SCAN+rVV10 at 0 K. Any lower form of its own formula is ignored.", "p-type limit: not settled, since the whole cell rearranged around Rb on Se (3+) and Ag on Se (3+), which might pin first. The structures that did settle put it at −0.14 eV or more, counted from the valence-band top into the gap. Only with the Fermi level at that value would interstitial Ag (+) cost nothing. This is with chemical potentials, counted from the elements at 0 K, of −2.40 eV for Rb, −0.20 eV for Ag and −0.03 eV for Se, in equilibrium with solid AgSe₂ (structure by analogy), solid Rb₂Se₅ from the Materials Project and solid RbAg₃Se₂ from the Materials Project. The limit depends on how stable solid AgSe₂ really is, for which only a predicted structure was used.", "In that growth, with the Fermi level at the valence-band top, the formation energies, in the order in which the donors would pin it, are 0.14 eV for interstitial Ag (+), 0.40 eV for interstitial Se (2+), 0.52 eV for the Se vacancy (2+), 0.55 eV for the Ag vacancy (+), 1.21 eV for Rb on Se (2+, spin 1/2), 0.62 eV for the Se vacancy (+, spin 1/2), 0.63 eV for Se on Ag (+), 1.27 eV for interstitial Ag (2+, spin 1/2), 1.95 eV for interstitial Ag (3+), 1.47 eV for Ag on Rb (2+), 0.75 eV for Ag on Rb (+, spin 1/2), 0.88 eV for Rb on Se (+), 0.91 eV for interstitial Se (+, spin 1/2), 2.08 eV for the Se₄ vacancy (2+), 1.19 eV for Ag on Se (+), 1.39 eV for Se on Rb (+), 1.46 eV for interstitial Rb (+) and 2.55 eV for the Se₄ vacancy (+, spin 1/2). Where a defect costs more at a greater charge, by these energies it never takes that charge with the Fermi level in the gap. Interstitial Ag (+) has 5 Se at 2.63 to 3.05 Å and 1 Ag at 2.89 Å.", "n-type limit: not settled, since the whole cell rearranged around the Ag vacancy (3−), which might pin first. The structures that did settle put it at 0.59 eV or more, counted from the conduction-band bottom into the gap. With the Fermi level at that value, the Ag vacancy (−) costs nothing. This is in the same growth. The limit depends on how stable solid AgSe₂ really is, for which only a predicted structure was used.", "In that growth, with the Fermi level at the conduction-band bottom, the formation energies, in the order in which the acceptors would pin it, are −0.59 eV for the Ag vacancy (−), −0.36 eV for the Rb vacancy (−), −0.51 eV for Se on Rb (3−), −0.10 eV for the Se vacancy (2−), −0.02 eV for Se on Rb (2−, spin 1/2), −0.02 eV for Ag on Rb (3−, spin 1/2), 0.06 eV for Ag on Rb (2−), 0.14 eV for the Se vacancy (4−), 0.05 eV for Ag on Se (−), 0.13 eV for Rb on Ag (2−), 0.29 eV for the Se vacancy (3−, spin 1/2), 0.33 eV for Se on Ag (3−), 0.42 eV for Rb on Ag (3−, spin 1/2), 0.30 eV for interstitial Se (2−), 0.41 eV for Ag on Se (2−, spin 1/2), 0.57 eV for Se on Ag (2−, spin 1/2), 0.29 eV for Se on Ag (−), 0.29 eV for Se on Rb (−), 0.35 eV for interstitial Ag (−), 0.83 eV for the Se₄ vacancy (2−), 0.56 eV for the Se vacancy (−, spin 1/2), 0.68 eV for Rb on Ag (−, spin 1/2), 0.92 eV for interstitial Se (−, spin 1/2), 1.15 eV for Rb on Se (−) and 1.44 eV for the Se₄ vacancy (−, spin 1/2). Where a defect costs more at a greater charge, by these energies it never takes that charge with the Fermi level in the gap. For the Se₄ vacancy (4−), interstitial Ag (3−), interstitial Se (4−), Rb on Ag (4−), Rb on Se (3−), Ag on Rb (4−) and Ag on Se (3−) there is only a rough estimate from PBEsol, by which each would pin the Fermi level later. Around the Ag vacancy (−), its 4 nearest Se (at first 2.60 to 2.78 Å away) move by up to 0.1 Å outwards and 0.1 Å inwards.", "The Ag vacancy (3+), the Ag vacancy (2+), the Se vacancy (4+), the Se vacancy (3+), the Se₄ vacancy (4+), the Se₄ vacancy (3+), interstitial Se (4+), interstitial Se (3+), Rb on Ag (2+), Rb on Ag (+), Ag on Rb (4+), Ag on Rb (3+), Se on Rb (3+), Se on Rb (2+), Se on Ag (3+) and Se on Ag (2+) are left out, since each doesn't hold that charge here, and takes electrons from the valence band or from distant atoms. Ag on Rb (−) is left out, since it doesn't hold that charge here, and gives electrons to the conduction band or to distant atoms. Whether a defect holds a charge was tested only in PBEsol or r²SCAN, so a state that is left out might be held with the Fermi level between r²SCAN's band edge and HSE06's. A hole or an electron in a wide orbital that is made of a band's own states is taken to move with that band's edge from r²SCAN to HSE06. The formation energies above include that change, which is 0.64 eV for interstitial Ag (3+), 0.32 eV for interstitial Ag (2+, spin 1/2), 0.32 eV for Rb on Se (2+, spin 1/2) and 0.64 eV for Ag on Rb (2+)."]}, "run_times": {"this_property": ["Our DFT code, r²SCAN single point (24 atoms, 16 k-points): 30 s on 4 vCPUs (AMD EPYC).", "Our DFT code, r²SCAN single point (24 atoms, 60 k-points): 22 s on 16 vCPUs (AMD EPYC).", "Our DFT code, r²SCAN single point with band energies, 2 runs (24 atoms, 16 k-points): 21 s (bands at 21 k-points) and 38 s (bands at 43 k-points) on 16 vCPUs (AMD EPYC).", "Our DFT code, r²SCAN single point with band energies, 2 runs (24 atoms): 36 s (16 k-points, bands at 6 k-points) and 49 s (32 k-points, bands at 4 k-points) on 4 vCPUs (AMD EPYC).", "Our DFT code, HSE06 single point with band energies (24 atoms, 16 k-points, bands at 3 k-points): 4.8 min on 32 vCPUs (AMD EPYC).", "Our DFT code, r²SCAN DFPT Γ-point phonons, permittivity and Born charges with their ground state (24 atoms, 36 k-points, further k-points of its own for the field's response): 6.9 min on 16 vCPUs (AMD EPYC).", "pydefect, finite-size charge corrections, 194 runs: 2 to 3 s each on 4 vCPUs, summing to 6.8 min.", "Its runs, timed or not, include those on the perfect crystal, and any on an element, but not those behind its hull of competing phases."]}}